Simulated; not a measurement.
{"material": "amorphous Al₂O₃", "defect": "Tl in place of Al", "method": "These results are calculated by density functional theory, in the hybrid HSE06 unless a key names another functional. The film is modelled by 6 periodic cells, with no surface, which were chosen from 8 for a low energy and a wide gap. First the learned potential PET-MAD-S 1.6 quenched them from the melt at about 60 K/ps, with springs to keep hot anions from pairing. r²SCAN then aged each by keeping whichever of over 100 local disturbances lowered it, and r²SCAN+rVV10 relaxed it to zero stress. Plain r²SCAN then relaxed its atoms once more. Each site is a random Al atom of a cell. The film only relaxes about the defect, and isn't melted or annealed with it, so an impurity that was there during growth may be bonded otherwise. Our plane-wave PAW DFT code relaxed each charge at fixed volume and spin, first in r²SCAN (500 eV) from distorted starts and from the neighbouring charges' structures, and then in HSE06 (450 eV) from the best of those, at the k-point (¼, ¼, ¼), with Γ too for the band edges. Spin–orbit coupling and zero-point motion are left out. Charged cells have Kumagai and Oba's correction, and vertical levels that of Gake et al., both in our own code, with the film's dielectric constants from perturbation theory in r²SCAN, at Γ in one to three of its cells.", "known_error": "In our tests, mostly on vacancies, H and main-group guests in oxides and nitrides, a site's thermodynamic level in HSE06 moved by 0.05 eV in VASP at the same structures (root mean square), by 0.2 in a cell four times as large, and by 0.2 with 60% more starts, which moved a mean of six sites by 0.1. Most hardly moved, and a few by 1 eV or more. Those starts moved HSE06's vertical levels by 0.4 eV, and formation energies in both HSE06 and r²SCAN by 0.2, apart from two sites in Si₃N₄. Where we compared them, HSE06's gaps of such cells lay from about 1.5 eV under measured ones (SiO₂ and AlN) to about 1 over (Nb₂O₅), so whether a level near an edge is in a real film's gap isn't settled.", "check_against_measurements": "In HSE06, eleven vertical levels in amorphous oxides were 0.9 eV from measured absorption, photoemission and detrapping energies (root mean square), which misses our bar of 0.6, though an absorption also has the attraction that these leave out. The error in a change was 1.2 eV, against 2.1 for predicting none. HSE06's thermodynamic levels in two silicate glasses failed against redox potentials in melts: under 80% of pairs were in order, and changes were worse than predicting none. A melt compensates each charge and these cells don't, and the errors follow the defect's charge, by about 1 eV for each unit.", "definitions": "A level is the Fermi level at which two relaxed charges are equal in energy, whatever barrier lies between them. A vertical level keeps the atoms of its first charge, and has no attraction between electron and hole. Each method's edges are its own highest filled and lowest empty levels of the same cell with nothing added. They can be tail states, and they and the film's own traps can lie on the miscoordinated atoms that a fast quench leaves. U is the level at which a charge gains an electron less that at which it loses one. It is given only at sites where every carrier is on or beside the defect, and the spin on the Tl changes in both steps with no bond between anions made or broken, so its mean needn't be the difference of the mean levels. A carrier counts as spread if under about half of it lies in a sphere of 15 atoms' volume. So small a cell can't hold a shallow, hydrogen-like state. A state with no unpaired electron is spin-restricted. Each method has its own state of each charge, which is the lowest that it found, except that one with a spread carrier has to be 0.7 eV lower to count, and one with a carrier trapped elsewhere 0.5 eV. Charges that weren't tried can be lower, as the film itself can trap further carriers. A bond is any contact within 0.45 Å of the covalent radii's sum that no third atom bridges at over 80°. Formation energies have the Fermi level at the method's own valence edge, and exchange atoms with hcp Tl and fcc Al. They leave out what the glass itself gained, where undoing the defect shows a gain. If the Tl held all the change, its formal valence would be the charge plus 3.", "charges_tried": ["+1", "0", "−1", "−2"], "sites": 6, "levels": [{"charges": "+1/0", "above_valence_edge_in_hse06_ev": {"mean": 0.66, "standard_deviation": 0.31, "sites": 6}, "below_conduction_edge_in_hse06_ev": {"mean": 4.8, "standard_deviation": 0.34, "sites": 6}, "above_valence_edge_by_site_in_hse06_ev": [0.32, 1.16, 0.84, 0.45, 0.5, 0.72], "above_valence_edge_where_all_carriers_are_on_or_beside_the_defect_in_hse06_ev": {"mean": 0.38, "standard_deviation": 0.09, "sites": 2}, "above_valence_edge_in_r2scan_ev": {"mean": 0.02, "standard_deviation": 0.23, "sites": 6}, "notes_on_hse06": ["At 4 of the 6 sites a carrier lies mainly on the film's atoms beyond the defect's first neighbours at charge +1, in a trap that the film has anyway or that the defect made.", "At 2 of the 6 sites the spin changes on the atoms beside the Tl, and hardly on the Tl itself."]}, {"charges": "0/−1", "above_valence_edge_in_hse06_ev": {"mean": 3.33, "standard_deviation": 0.46, "sites": 6}, "below_conduction_edge_in_hse06_ev": {"mean": 2.13, "standard_deviation": 0.38, "sites": 6}, "above_valence_edge_by_site_in_hse06_ev": [3.89, 2.97, 3.63, 3.53, 3.35, 2.63], "above_valence_edge_in_r2scan_ev": {"mean": 2.34, "standard_deviation": 0.43, "sites": 6}}, {"charges": "−1/−2", "above_valence_edge_in_hse06_ev": {"mean": 2.51, "standard_deviation": 0.46, "sites": 6}, "below_conduction_edge_in_hse06_ev": {"mean": 2.95, "standard_deviation": 0.41, "sites": 6}, "above_valence_edge_by_site_in_hse06_ev": [2.61, 2.79, 3.0, 2.28, 1.7, 2.67], "above_valence_edge_in_r2scan_ev": {"mean": 1.68, "standard_deviation": 0.46, "sites": 6}}, {"charges": "0/−2", "above_valence_edge_in_hse06_ev": {"mean": 2.92, "standard_deviation": 0.31, "sites": 6}, "below_conduction_edge_in_hse06_ev": {"mean": 2.54, "standard_deviation": 0.2, "sites": 6}, "above_valence_edge_by_site_in_hse06_ev": [3.25, 2.88, 3.31, 2.9, 2.53, 2.65], "above_valence_edge_in_r2scan_ev": {"mean": 2.01, "standard_deviation": 0.3, "sites": 6}}], "vertical_levels": [{"from_charge": "+1", "to_charge": "0", "above_valence_edge_in_hse06_ev": {"mean": 1.88, "standard_deviation": 0.03, "sites": 2}, "below_conduction_edge_in_hse06_ev": {"mean": 3.67, "standard_deviation": 0.14, "sites": 2}, "above_valence_edge_by_site_in_hse06_ev": [1.9, null, null, 1.86, null, null], "notes_on_hse06": ["At 4 of the 6 sites there is no value, as a carrier lay away from the defect, the orbital nearest the gap wasn't the defect's, the changed state wasn't found on it, or a calculation failed. The mean leaves such sites out."]}, {"from_charge": "0", "to_charge": "+1", "above_valence_edge_in_hse06_ev": {"mean": -0.47, "sites": 1}, "below_conduction_edge_in_hse06_ev": {"mean": 5.91, "sites": 1}, "above_valence_edge_by_site_in_hse06_ev": [null, null, null, -0.47, null, null], "notes_on_hse06": ["At 5 of the 6 sites there is no value, as a carrier lay away from the defect, the orbital nearest the gap wasn't the defect's, the changed state wasn't found on it, or a calculation failed. The mean leaves such sites out.", "At 1 of the 6 sites it lies within the valence band."]}, {"from_charge": "0", "to_charge": "−1", "above_valence_edge_in_hse06_ev": {"mean": 5.23, "standard_deviation": 0.42, "sites": 6}, "below_conduction_edge_in_hse06_ev": {"mean": 0.23, "standard_deviation": 0.36, "sites": 6}, "above_valence_edge_by_site_in_hse06_ev": [5.66, 4.86, 5.36, 5.7, 5.12, 4.67], "notes_on_hse06": ["At 1 of the 6 sites it lies within the conduction band."]}, {"from_charge": "−1", "to_charge": "0", "above_valence_edge_in_hse06_ev": {"mean": 1.47, "standard_deviation": 0.32, "sites": 6}, "below_conduction_edge_in_hse06_ev": {"mean": 4.0, "standard_deviation": 0.29, "sites": 6}, "above_valence_edge_by_site_in_hse06_ev": [1.95, 1.2, 1.52, 1.2, 1.72, 1.21]}, {"from_charge": "−1", "to_charge": "−2", "above_valence_edge_in_hse06_ev": {"mean": 4.51, "standard_deviation": 0.38, "sites": 6}, "below_conduction_edge_in_hse06_ev": {"mean": 0.96, "standard_deviation": 0.36, "sites": 6}, "above_valence_edge_by_site_in_hse06_ev": [5.13, 4.1, 4.46, 4.28, 4.78, 4.29]}, {"from_charge": "−2", "to_charge": "−1", "above_valence_edge_in_hse06_ev": {"mean": 1.24, "standard_deviation": 0.43, "sites": 6}, "below_conduction_edge_in_hse06_ev": {"mean": 4.22, "standard_deviation": 0.38, "sites": 6}, "above_valence_edge_by_site_in_hse06_ev": [1.36, 1.61, 1.66, 0.88, 0.56, 1.38]}], "u_by_charge_in_hse06_ev": {"−1": {"mean": -0.83, "standard_deviation": 0.67, "sites": 6}}, "states_in_hse06": [{"charge": "+1", "sites_by_where_its_carriers_lie": {"some trapped elsewhere in the film": 4, "on or beside the defect": 2}, "sites_where_it_is_the_lowest_of_the_charges_tried_somewhere_in_the_gap": 6, "sites_by_unpaired_electrons": {"1": 6}, "sites_by_element_with_most_spin": {"O": 6}, "the_guests_spin_and_bonds_are_of": "the 2 of these sites with no carrier elsewhere", "spin_on_the_added_Tl_where_the_state_has_unpaired_electrons": {"mean": 0.01, "standard_deviation": 0.0, "sites": 2}, "bonds_of_the_added_Tl": {"O": {"mean_number": 5.0, "mean_length_angstrom": 2.17}}, "formation_energy_in_r2scan_ev": {"mean": 6.89, "standard_deviation": 0.71, "sites": 6}}, {"charge": "0", "sites_where_it_is_the_lowest_of_the_charges_tried_somewhere_in_the_gap": 6, "sites_by_unpaired_electrons": {"0": 6}, "bonds_of_the_added_Tl": {"O": {"mean_number": 4.8, "mean_length_angstrom": 2.19}}, "formation_energy_in_r2scan_ev": {"mean": 6.91, "standard_deviation": 0.61, "sites": 6}}, {"charge": "−1", "sites_by_where_its_carriers_lie": {"on or beside the defect": 6}, "sites_where_it_is_the_lowest_of_the_charges_tried_somewhere_in_the_gap": 1, "sites_by_unpaired_electrons": {"1": 6}, "sites_by_element_with_most_spin": {"Tl": 6}, "spin_on_the_added_Tl_where_the_state_has_unpaired_electrons": {"mean": 0.41, "standard_deviation": 0.02, "sites": 6}, "bonds_of_the_added_Tl": {"O": {"mean_number": 3.8, "mean_length_angstrom": 2.3}, "Al": {"mean_number": 0.2, "mean_length_angstrom": 3.01}}, "formation_energy_in_r2scan_ev": {"mean": 9.25, "standard_deviation": 0.74, "sites": 6}}, {"charge": "−2", "sites_by_where_its_carriers_lie": {"on or beside the defect": 6}, "sites_where_it_is_the_lowest_of_the_charges_tried_somewhere_in_the_gap": 6, "sites_by_unpaired_electrons": {"0": 6}, "bonds_of_the_added_Tl": {"O": {"mean_number": 2.3, "mean_length_angstrom": 2.39}, "Al": {"mean_number": 0.8, "mean_length_angstrom": 2.84}}, "formation_energy_in_r2scan_ev": {"mean": 10.93, "standard_deviation": 0.8, "sites": 6}}], "film": {"cells": 6, "atoms_in_a_cell": {"Al": 44, "O": 66}, "atoms_of_all_its_cells_by_number_of_bonds_in_r2scan": {"Al": {"4": 123, "5": 122, "6": 19}, "O": {"2": 13, "3": 342, "4": 41}}, "density_in_r2scan_rvv10_g_per_cm3": 3.18, "static_dielectric_constant_in_r2scan": 7.95, "electronic_dielectric_constant_in_r2scan": 2.79, "gap_in_hse06_ev": 5.46, "gap_in_r2scan_ev": 4.36, "cells_found_to_trap_one_hole_stably_with_nothing_added_in_hse06": "6 of 6", "level_of_that_hole_above_valence_edge_in_hse06_ev": {"mean": 0.62, "standard_deviation": 0.25, "sites": 6}, "cells_found_to_trap_one_electron_stably_with_nothing_added_in_hse06": "0 of 6"}, "run_times": ["a batch of r²SCAN relaxations in our DFT code, 113 runs (110 atoms): 11 to 611 s each on 16 vCPUs (AMD EPYC).", "a batch of r²SCAN single points in our DFT code, 6 runs (110 atoms): 9 to 12 s each on 16 vCPUs (AMD EPYC).", "a batch of HSE06 relaxations in our DFT code, 38 runs (110 atoms): 48 to 1,163 s each on 16 vCPUs (AMD EPYC, Intel Xeon).", "a batch of HSE06 single points in our DFT code, 12 runs (110 atoms): 19 to 673 s each on 16 vCPUs (AMD EPYC)."]}